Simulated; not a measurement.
{"formula": "YH2", "space_group": "Fm-3m", "property": "relaxed structure and ground state", "method": {"name": "r²SCAN+D4", "program": "dft", "in_general": "The crystal is relaxed with density functional theory in a plane-wave PAW code, using r²SCAN+D4, with spin. That is r²SCAN, a meta-GGA functional, with the D4 correction for dispersion forces. DFT starts from a learned potential's guess (PET-MAD or PET-OMat) where that lies near the starting structure, and from the starting structure too where the guess goes far. A few collinear magnetic orders are tried wherever a moment survives, and the relaxation keeps the starting symmetry unless such an order lowers it. All this is at 0 K, for perfectly ordered crystals, without zero-point energy, spin–orbit coupling or a Hubbard U. D4 adds an attraction between pairs of atoms, whose strength goes by their elements, their numbers of neighbours and their estimated charges, and a term for triples. For many elements the pairs' strength can change abruptly with the number of neighbours, which put steps of up to 40 meV per atom in the energies of their measured crystals as we scaled the cells. Such steps turned up with Be, Na, Mg, K, Ca, Cr, Mn, Fe, Co, Ni, Rb, Sr, Tc, Ru, Pd, In, Sn, Cs, Ba, Eu, Re, Os, Tl and Pb, though seldom with some of them. Smaller ones, of up to about 7 meV per atom, also turned up with some of the other elements, most often Mo and W."}, "values": {"volume_Å3_per_atom": 11.57, "density_g_per_cm3": 4.35, "formation_energy_eV_per_atom": -0.852, "band_gap_eV": 0.0, "magnetic_order": "none"}, "structure": {"cell": {"a": 5.179}, "sites": [["Y", "4a", 0, 0, 0], ["H", "8c", 0.25, 0.25, 0.25]], "relaxed_in": "r²SCAN+D4", "starting_structure": "a measured one from the Crystallography Open Database", "before_relaxation": {"space_group": "Fm-3m", "cell": {"a": 5.199}, "sites": [["Y", "4a", 0, 0, 0], ["H", "8c", 0.25, 0.25, 0.25]]}}, "measured": ["Measured at an unlisted temperature: a = 5.199 Å (Wyckoff, Crystal Structures, volume 1, 1963; COD 9009050). The relaxed volume is 1.1% smaller."], "notes_on_the_results": {"notes": ["Relaxed YH₂: space group Fm-3m, 3 atoms in the primitive cell, 11.57 Å³ per atom, 4.35 g/cm³", "Neighbours: Y has 8 H at 2.24 Å and 12 Y at 3.66 Å [YH₈ cube]. H has 4 Y at 2.24 Å.", "Formation energy: −0.852 eV per atom, from hcp Y (space group P6_3/mmc, ferromagnetic in r²SCAN+D4, unlike the real metal; the moments lower it by about 40 meV per atom) and H₂ molecules.", "Magnetism: no moments.", "This is the lowest state found from two collinear starts. On the structure relaxed from parallel spins, rougher runs with fewer k-points give the states these energies in meV per Y: parallel, −3.4; no moments, 0. With each relaxed and with the full k-points, none of them keeps its moments.", "Band gap (r²SCAN+D4): none, so it is a metal. The density of states at the Fermi level, averaged over about 0.1 eV, is 0.21 per eV per atom."]}, "run_times": {"this_calculation": ["The learned potential PET-MAD, first guess at the structure, which DFT may not use (3 atoms): 15 s on 4 vCPUs (Intel Xeon).", "r²SCAN+D4 single point, 4 runs (3 atoms): from 4 s (6×6×6 k-mesh, spin-polarised) to 5 s (1,024 k-points, spin-polarised, light settings) on 4 vCPUs, summing to 17 s.", "r²SCAN+D4 relaxation, 2 runs (3 atoms): 7 s (18×18×18 k-mesh, 4 steps) and 9 s (1,024 k-points, 5 steps) on 4 vCPUs.", "r²SCAN+D4 relaxation (3 atoms, 18×18×18 k-mesh, spin-polarised, 5 steps): 6 s on 16 vCPUs (AMD EPYC).", "r²SCAN+D4 single point with band energies (3 atoms, 11×11×11 k-mesh, bands at 199 k-points): 6 s on 4 vCPUs (Intel Xeon).", "Together these used 5.2 vCPU-minutes."]}}